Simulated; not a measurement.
{"formula": "VMo2Ge", "space_group": "P4_2/mmc", "property": "electric field gradients and quadrupole couplings", "method": {"name": "r²SCAN", "program": "dft", "known_error": "In our tests on 74 crystals, none a known magnet or with a U, 83 quadrupole couplings lay typically 10% from the measured ones, but small ones can be far off, and in four salts with nearly degenerate d orbitals Fe's Mössbauer splittings were mostly 1.6 to 3 times too large."}, "notes": ["The gradients are for atoms at rest. Vzz is the tensor's principal value of largest size. A coupling is the size of eQVzz/h, for the isotope's tabulated quadrupole moment Q (Stone, IAEA, INDC(NDS)-0833, 2021).", "The gradients are those of the magnetic state, whose order, uneven filling of the orbitals or slight distortion can give a site a gradient or an asymmetry that the structure's symmetry forbids. Where it makes a site's atoms differ, the largest is given. An NQR line leaves out the hyperfine field of that order, which would split it."], "caution": "Some of these results are doubtful; see the notes after them.", "structure": {"cell": {"a": 4.91, "c": 4.806}, "sites": [["V", "2e", 0, 0, 0.25], ["Mo", "4k", 0.2489, 0.5, 0.5], ["Ge", "2c", 0, 0.5, 0]], "relaxed_in": "r²SCAN", "starting_structure": "a calculated one from the Open Quantum Materials Database"}, "values": {"sites": {"V": {"Vzz_1e21_V_per_m2": -0.05, "asymmetry": 0.0, "Vzz_axis": "along c (towards a neighbouring V)", "isotope": "51V", "quadrupole_coupling_size_MHz": 0.069, "highest_NQR_line_MHz": 0.015}, "Mo": {"Vzz_1e21_V_per_m2": 4.24, "asymmetry": 0.53, "isotope": "95Mo", "quadrupole_coupling_size_MHz": 2.25, "highest_NQR_line_MHz": 0.645}, "Ge": {"Vzz_1e21_V_per_m2": -2.08, "asymmetry": 0.36, "isotope": "73Ge", "quadrupole_coupling_size_MHz": 9.85, "highest_NQR_line_MHz": 1.62}}}, "ground_state": {"method": "r²SCAN", "program": "dft", "energy_above_hull_meV_per_atom": 25, "magnetic_order": "antiferromagnetic", "kind_of_order_is_decided_in_this_method": false}, "notes_on_the_results": {"notes": ["At V, a coarser mesh of k-points changes the gradient by 35%.", "By Löwdin's projections, V's d orbitals hold 3.98 electrons, and dxy + dx²−y² − (dxz + dyz)/2 − dz² is −0.18, with z along the axis of Vzz. These counts move charge from anions to cations, so they compare only between sites with like neighbours, and to about 0.03 electron. A positive imbalance makes Vzz more positive, but uneven p orbitals, which aren't counted, often outweigh it.", "At Mo and Ge, a coarser mesh of k-points may change the gradient by up to a quarter, or by 0.04 × 10²¹ V/m² where it is small.", "The remaining notes are on the crystal's structure and ground state.", "The magnetic order is undecided, since the lowest states are too close to rank with confidence. Only some starts reach its moments, and DFT often gives such a metal moments that the real one lacks, so this one's may not be real."]}, "run_times": {"this_property": ["r²SCAN single point with electric field gradients, 2 runs (16 atoms, spin-polarised): 43 s (350 k-points) and 60 s (800 k-points) on 16 vCPUs (AMD EPYC).", "r²SCAN single point (16 atoms, 350 k-points, spin-polarised): 39 s on 16 vCPUs (AMD EPYC).", "Together these used 38 vCPU-minutes."]}}